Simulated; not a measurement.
{"formula": "Sr2Au3In", "space_group": "Fmmm", "property": "plasma frequency and Fermi velocity", "method": {"name": "r²SCAN", "program": "The DFT code and BoltzTraP2 26.3.1", "known_error": "In our tests on 28 metals, its plasma frequencies missed the measured ones by 13% in the median and were mostly too high, most of all in the magnets Fe and FeSn, at 1.7 and 2.6 times the measured."}, "notes": ["BoltzTraP2 interpolated the bands from 5680 irreducible k-points. The sums over the Fermi surface are at 300 K, without spin–orbit coupling. The plasma frequency is Drude's, unscreened. All electrons are taken to have one mean free path λ, which isn't calculated. Correlations that make electrons heavier are left out."], "values": {"plasma_frequency_eV": 4.34, "rms_fermi_velocity_1e5_m_per_s": 5.44, "resistivity_times_mean_free_path_1e-16_ohm_m2": 17.0, "lowest_plasma_frequency_eV": 3.81, "highest_plasma_frequency_eV": 4.76, "resistivity_times_mean_free_path_along_best_axis_1e-16_ohm_m2": 14.2, "resistivity_times_mean_free_path_along_worst_axis_1e-16_ohm_m2": 22.3}, "structure": {"cell": {"a": 8.069, "b": 9.609, "c": 16.471}, "sites": [["Sr", "8f", 0.25, 0.25, 0.25], ["Sr", "8g", 0.24, 0, 0], ["Au", "8i", 0, 0, 0.1675], ["Au", "16m", 0, 0.247, 0.4157], ["In", "8i", 0, 0, 0.3336]], "relaxed_in": "r²SCAN", "starting_structure": "a calculated one from the Alexandria database"}, "ground_state": {"method": "r²SCAN", "program": "dft", "energy_above_hull_meV_per_atom": 56, "magnetic_order": "none"}, "notes_on_the_results": {"notes": ["The plasma frequency is 4.76 eV along c, 4.39 along b and 3.81 along a, with a root mean square of 4.34. On their own k-mesh, these sums have 0.65 states per eV and atom at the Fermi level.", "The resistivity times λ is 14.2 × 10⁻¹⁶ Ω m² along c, 16.3 along b and 22.3 along a, with a harmonic mean of 17.0."]}, "run_times": {"this_property": ["r²SCAN single point with band energies, 18 runs (12 atoms, 189 k-points): from 9 s (bands at 54 k-points) to 77 s (bands at 947 k-points) on 16 vCPUs, summing to 13 min.", "BoltzTraP2, band interpolation and Boltzmann transport, 5 runs (12 atoms, 6 bands): from 7 s (54 irreducible k-points) to 26 s (2,032 irreducible k-points) on 4 vCPUs (Intel Xeon), summing to 61 s.", "BoltzTraP2, band interpolation and Boltzmann transport (12 atoms, 6 bands, 5,680 irreducible k-points): 1.8 min on 32 vCPUs (Intel Xeon).", "Together these used 4.5 vCPU-hours."]}}